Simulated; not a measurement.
{"material": "amorphous Hf₄₄Zr₃₅Y₂₁ oxynitride with 8% N", "nominal_atomic_percent": {"Hf": 15.59, "N": 5.17, "O": 59.4, "Y": 7.44, "Zr": 12.4}, "how_its_cells_were_made": "The learned potential PET-MAD-S 1.6 cooled 6 melts of about 96 atoms (starting temperature 4300 to 4500 K) at 94 to 880 K/ps, with its pressure corrected to DFT's, to 45% of their starting temperature, and then to 300 K in a few ps. VASP, in r²SCAN+rVV10 without spin, then relaxed each glass's atoms and volume at 0 K. Springs kept the hot anions from pairing. So fast a quench leaves more disorder than a real glass has, and the composition may really crystallise or unmix.", "cell": "Number 4 of 6. One cell's values scatter about the glass's.", "atoms_in_the_cell": {"Hf": 15, "N": 5, "O": 57, "Y": 7, "Zr": 12}, "structure": {"method": "A learned potential's quench, last relaxed in r²SCAN+rVV10 by our DFT code.", "cubic_cell_side_angstrom": 10.645, "positions_angstrom": {"Hf": [[3.57, 7.35, 7.0], [8.25, 5.11, 1.3], [3.35, 3.38, 1.43], [5.79, 1.65, 9.78], [4.0, 10.52, 1.49], [10.02, 7.64, 1.05], [9.18, 10.41, 9.93], [1.24, 1.9, 9.49], [0.91, 10.39, 1.54], [3.38, 0.08, 6.87], [5.02, 9.04, 4.34], [0.31, 4.86, 10.1], [0.35, 4.75, 6.64], [1.44, 8.95, 4.25], [8.56, 2.18, 1.36]], "N": [[7.2, 5.12, 5.1], [9.98, 5.2, 4.95], [1.18, 6.61, 0.11], [9.16, 6.09, 10.51], [0.19, 9.28, 10.61]], "O": [[4.32, 5.92, 3.1], [4.63, 8.47, 2.42], [4.56, 5.47, 7.5], [2.1, 4.81, 2.64], [3.13, 8.91, 0.27], [9.99, 5.44, 8.25], [8.83, 8.62, 2.5], [3.47, 6.97, 9.12], [7.44, 3.6, 0.11], [1.6, 3.72, 5.18], [7.98, 0.91, 2.76], [9.96, 3.86, 1.35], [7.19, 2.15, 8.27], [2.96, 9.12, 8.11], [10.21, 8.64, 5.07], [5.06, 3.3, 2.63], [3.21, 1.73, 5.66], [2.73, 1.47, 8.23], [7.84, 3.69, 2.87], [1.3, 0.0, 5.91], [0.01, 0.5, 8.56], [4.84, 7.05, 5.36], [7.06, 5.44, 8.45], [0.14, 0.11, 3.47], [9.94, 2.99, 9.58], [1.74, 3.44, 0.15], [5.15, 0.23, 8.44], [7.0, 8.92, 4.26], [4.48, 4.11, 5.14], [5.8, 7.28, 10.38], [6.89, 2.16, 5.39], [8.35, 8.65, 10.56], [2.18, 0.75, 0.37], [8.45, 9.76, 8.12], [0.14, 8.2, 7.99], [9.75, 6.12, 2.51], [5.15, 10.59, 5.78], [4.01, 5.11, 0.57], [7.0, 6.32, 2.35], [2.15, 5.94, 6.47], [5.12, 0.15, 3.13], [10.19, 2.63, 3.92], [8.9, 0.25, 5.75], [9.36, 3.32, 6.82], [4.48, 1.76, 0.68], [2.47, 2.18, 2.92], [10.13, 1.02, 0.8], [2.54, 10.19, 2.98], [7.64, 0.99, 10.6], [3.18, 8.98, 5.56], [2.19, 7.14, 3.99], [5.47, 8.04, 7.69], [1.45, 3.78, 8.25], [0.91, 8.41, 2.3], [8.02, 7.32, 6.54], [4.85, 3.38, 9.1], [5.58, 10.01, 0.27]], "Y": [[6.72, 8.42, 1.5], [8.66, 7.33, 8.63], [4.99, 1.92, 4.35], [2.93, 6.98, 1.74], [8.71, 6.96, 4.4], [3.43, 3.48, 7.27], [7.0, 0.44, 6.88]], "Zr": [[6.38, 6.21, 6.59], [8.78, 10.18, 3.85], [2.99, 5.34, 4.53], [8.43, 3.41, 4.98], [1.58, 8.21, 9.54], [5.93, 4.89, 3.47], [10.25, 9.87, 6.92], [1.39, 1.69, 4.46], [8.36, 3.73, 8.63], [5.01, 5.52, 9.54], [4.76, 8.81, 9.44], [0.17, 4.47, 3.21]]}}, "density": {"method": "The volume that VASP's r²SCAN+rVV10 gave after the learned potential's quench.", "known_error": "It was 4% from the measured density (root mean square) in 45 oxide glasses and dense films.", "g_per_cm3": 7.4}, "thermal_conductivity": {"method": "Calculated by the harmonic theory of Allen and Feldman, in r²SCAN+rVV10 without spin, by our plane-wave PAW DFT code. That relaxed the cell's atoms again at its volume, to 0.003 eV/Å, and found its force constants by perturbation theory, at 500 eV and Γ. They were interpolated to 4×4×4 wavevectors, with the long-ranged forces of the Born charges. A mode's diffusivity sums its couplings to the others by the heat flux, and we gave that sum's delta function a Gaussian's standard deviation of 1.2 meV, which is four spacings of the lower half of the modes. The modes have Bose–Einstein statistics, and the structure is frozen at every temperature. Anharmonicity, the long free paths of sound waves, any electrons' heat and a film's interfaces are left out.", "known_error": "It usually reads low, and it failed its check on films. For about 55 bulk oxide glasses at room temperature, it gave a median 0.8 of the measured value, and 0.65 to 1.1 for eight in ten. About a quarter of those were measured as diffusivities, which we multiplied by our own heat capacities. For 19 oxide and nitride films the median was 0.8 too, but that range was 0.5 to 1.6, and it predicted the changes between one laboratory's films no better than assuming none. In–Zn and In–Ga–Zn oxides read 0.45 to 0.75, and no oxide of Hf or Zr could be checked. Other temperatures are nearly unchecked, and the cold values can be much lower still, as Si₃N₄'s was at 100 K.", "at_300_k_w_per_m_k": 0.943, "along_x_y_and_z_at_300_k_w_per_m_k": [0.898, 0.927, 1.0], "by_temperature_w_per_m_k": {"100 K": 0.46, "150 K": 0.647, "200 K": 0.782, "250 K": 0.877, "300 K": 0.943, "400 K": 1.02, "500 K": 1.07, "600 K": 1.09}}, "dielectric_response": {"method": "Perturbation theory in r²SCAN+rVV10 by our DFT code, on a shifted 2×2×2 mesh, with the ions' part from the harmonic modes at Γ. One soft mode can dominate that part in a cell.", "known_error": "These weren't themselves checked against measurements. In 356 oxide cells both constants were a median 2% above those of a method in VASP, whose static constant erred by about 25% against measured oxides. That one was 1.6 to 1.8 times too high for five of nine films with much La or Zr, and only 0.4 to 0.6 of the four highest measured constants, those of Nb₂O₅, SrTa₂O₆, LaLuO₃ and a bismuth borate.", "electronic_dielectric_constant": 4.71, "static_dielectric_constant": 29.5, "mean_born_charges_e": {"Hf": 5.0, "N": -3.14, "O": -2.57, "Y": 3.94, "Zr": 4.98}}, "notes_on_the_results": {"remarks": ["2 of the 6 melts showed Bragg peaks at first, and ended amorphous only when cooled again, faster."]}, "run_times": ["r²SCAN+rVV10 relaxation, perturbation theory with a field and Allen–Feldman sums in our DFT code (96 atoms): 708 s on 16 vCPUs (AMD EPYC)."]}